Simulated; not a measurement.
{"formula": "K2BiAlTe4", "space_group": "I-42m", "property": "effective masses", "method": {"name": "r²SCAN+rVV10 without spin–orbit coupling or phonons, as the bare bands' conductivity masses, averaged over each edge's carriers at 300 K", "program": "The DFT code and BoltzTraP2 26.3.1", "known_error": "Without spin–orbit coupling, masses in compounds of Tl, Pb, Bi, Po or At can be far off, and in our tests on two lead chalcogenides were about four times the measured ones or more."}, "notes": ["A carrier's mass is the harmonic mean over directions.", "The distance to the next band is the least at one k-point, among the states within 0.1 eV of the edge.", "Spin–orbit coupling on its heavy atoms can change the masses markedly.", "Coordinates of k are in the reciprocal axes of the conventional cell.", "The remaining notes are on the crystal's structure and ground state.", "Without spin–orbit coupling, the gap in r²SCAN+rVV10 of a compound of Pb, Bi or Po can be far wider than the real one, as it is in PbTe and Bi₂Te₃.", "With spin–orbit coupling a gap in r²SCAN+rVV10 is usually too narrow, so it needn't be nearer the real one than the gap without."], "structure": {"cell": {"a": 8.567, "c": 7.511}, "sites": [["K", "4c", 0, 0.5, 0], ["Bi", "2a", 0, 0, 0], ["Al", "2b", 0, 0, 0.5], ["Te", "8i", 0.1752, 0.1752, 0.2873]], "relaxed_in": "r²SCAN+rVV10", "starting_structure": "a calculated one from the Alexandria database"}, "values": {"electron_mass_mₑ": 0.44, "electron_masses_by_direction_mₑ": {"in the ab plane": 0.71, "along c": 0.25}, "electron_density_of_states_mass_mₑ": 1.8, "effective_density_of_conduction_states_at_300_K_per_cm3": 6e+19, "conduction_bottom_at": "zone-boundary point k = (0.5, 0, 0.5)", "distance_to_the_next_conduction_band_eV": 0.31, "hole_mass_mₑ": 0.48, "hole_masses_by_direction_mₑ": {"in the ab plane": 0.99, "along c": 0.23}, "hole_density_of_states_mass_mₑ": 0.94, "effective_density_of_valence_states_at_300_K_per_cm3": 2.3e+19, "valence_top_at": "near k = (0.01, 0.01, 0.19)", "distance_to_the_next_valence_band_eV": 0.69}, "ground_state": {"method": "r²SCAN+rVV10", "program": "dft", "energy_above_hull_meV_per_atom": 60, "magnetic_order": "none"}, "run_times": {"this_property": ["r²SCAN+rVV10 single point with band energies, 2 runs (8 atoms, 32 k-points): 7 s (bands at 1 k-point) and 18 s (bands at 27 k-points) on 4 vCPUs (Intel Xeon).", "r²SCAN+rVV10 single point with band energies, 5 runs (8 atoms, 32 k-points): from 22 s (bands at 259 k-points) to 31 s (bands at 163 k-points) on 16 vCPUs (Intel Xeon), summing to 2.1 min.", "BoltzTraP2, band interpolation and Boltzmann transport (8 atoms, 4 bands, 658 irreducible k-points): 18 s on 4 vCPUs (AMD EPYC).", "Together these used 37 vCPU-minutes."]}}